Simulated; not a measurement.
{"material": "amorphous Tm₂O₃ on InP", "family": "amorphous insulators on silicon, germanium and other cubic channels", "design": {"channel": "InP", "host": "Tm", "guest": null, "share": 0.4, "nitrogen": 0}, "what": "one periodic stack of amorphous Tm₂O₃ and InP(001), with two interfaces", "formula": "In48Tm54O93P40", "method": "A stack is periodic, with two abrupt interfaces on InP(001), and has no native oxide, interlayer, hydrogen or fixed charge. Both of the channel's faces end in In. The insulator has just enough extra anions to take the electrons of the faces' cut bonds. The insulator was melted and quenched between the faces by the learned potential PET-MAD, with every mass set to 25 u, under restraints that keep the channel whole, its back bonds free of anions, the anions apart and the film unpolarised. Then r²SCAN relaxed it for up to about eight steps at one k-point, with the channel's inner planes held, and lined up the two sides by the potentials at their atoms. The insulator's edges are medians over 6 cells of the glass alone, which PET-MAD quenched and r²SCAN relaxed. They are from PBE0 with 1/ε∞ of exact exchange, in one snapshot of PET-MAD's zero-point and 300 K vibrations. The channel's edges are HSE06's at r²SCAN's lattice, with the valence edge raised as spin–orbit coupling raises r²SCAN's. The code is our DFT code, but for the channel's lattice and spin–orbit shift and the glass's ε∞, which are VASP's.", "check_against_measurements": {"summary": "This method failed its check, against internal photoemission from one group on 12 channels and photoemission from seven groups on silicon. Between channels, a change in the insulator's conduction edge over the channel's valence edge was 0.68 eV off (root mean square), where 0.5 was allowed and predicting no change gives 0.70. A change of insulator was 0.69 eV off for electrons, against 0.64, and 0.87 for holes, against 0.92. Without silica, both were about twice as far off as predicting no change. Against internal photoemission, the conduction edges of insulators other than silica lay 0.5 eV too low on silicon, on average, and 0.5 eV too high on germanium. Barriers for holes were 0.7 eV too high on average, and Al₂O₃'s and HfO₂'s on silicon 0.9 to 2.3 eV too high. Nine of the alloy channels weren't compared, SiGe among them. The channel's gap, which the barrier for electrons subtracts, is unchecked, as are the density, the permittivity and the bonds.", "properties": {}}, "known_limit": "Where our DFT code holds a lanthanide's 4f shell in the core, it uses pslibrary's PAW files with an added f projector. That projector was set by agreement with VASP, so a repeat in VASP isn't wholly independent.", "caveats": ["The potential feels no long-range field, and it sets where the ions near the interface end up, and so the interface's dipole. Melting eight pairs again in r²SCAN moved their mean barriers by up to 0.7 eV, and the standard errors leave that out.", "A stack has a gap if r²SCAN gives it over 0.3 eV at its one k-point. The others are averaged in, and the mean is unsound if they are the majority.", "The learned potential treated Tm as Lu. DFT has Tm with its 4f shell in the core, so the edges leave out any 4f levels.", "By our own rule, a cell is partly crystallised if its cations' strongest Bragg peak is over half a perfect crystal's. Glassy ones have 0.15 to 0.4 of it, and some lie between.", "The hybrid's gaps of these glasses can miss those of real films by about 2 eV either way. Silica's is 9.9 eV against a measured 8.9 (Afanas'ev and Stesmans, 2000)."], "this_stack": {"electron_barrier_ev": 2.41, "hole_barrier_ev": 1.916, "r2scan_gap_at_one_k_point_ev": 1.374}, "mean_of_all_stacks": {"electron_barrier_ev": 2.398, "hole_barrier_ev": 1.93, "percent_with_a_gap": 100.0}, "partly_crystallised": false, "strongest_bragg_peak_of_the_cations": 0.311, "mean_atom_of_the_channel_faces": {"bonds_to_insulator_anions": 2.438, "bonds_to_insulator_cations": 0.062, "bonds_along_the_face": 0.0, "share_with_under_four_bonds": 0.062}, "largest_force_left_ev_angstrom": 0.532, "quench_ps": 13.8, "structure_from_learned_potential": {"lattice_angstrom": [[11.81, 0.0, 0.0], [0.0, 11.81, 0.0], [0.0, 0.0, 31.161]], "sites_fractional": [["In", 0.9944, 0.0099, 0.4601], ["In", 0.1942, 0.2465, 0.484], ["In", 0.9961, 0.498, 0.4791], ["In", 0.2152, 0.7617, 0.4766], ["In", 0.5088, 0.0101, 0.4716], ["In", 0.7492, 0.2813, 0.4906], ["In", 0.501, 0.5214, 0.4655], ["In", 0.7459, 0.765, 0.4776], ["P", 0.1187, 0.3789, 0.4251], ["P", 0.3673, 0.1372, 0.4328], ["P", 0.1228, 0.8805, 0.4197], ["P", 0.3639, 0.6507, 0.4282], ["P", 0.6243, 0.374, 0.4294], ["P", 0.8553, 0.146, 0.4289], ["P", 0.6269, 0.8804, 0.4248], ["P", 0.8726, 0.6307, 0.4311], ["In", 0.9967, 0.2512, 0.3789], ["In", 0.2606, 0.0096, 0.3791], ["In", 0.9944, 0.7451, 0.3782], ["In", 0.2507, 0.5028, 0.3803], ["In", 0.4967, 0.2479, 0.3808], ["In", 0.7531, 0.0064, 0.3788], ["In", 0.5015, 0.7557, 0.3781], ["In", 0.7518, 0.5011, 0.3811], ["P", 0.125, 0.125, 0.3316], ["P", 0.375, 0.375, 0.3316], ["P", 0.125, 0.625, 0.3316], ["P", 0.375, 0.875, 0.3316], ["P", 0.625, 0.125, 0.3316], ["P", 0.875, 0.375, 0.3316], ["P", 0.625, 0.625, 0.3316], ["P", 0.875, 0.875, 0.3316], ["In", 0.0, 0.0, 0.2842], ["In", 0.25, 0.25, 0.2842], ["In", 0.0, 0.5, 0.2842], ["In", 0.25, 0.75, 0.2842], ["In", 0.5, 0.0, 0.2842], ["In", 0.75, 0.25, 0.2842], ["In", 0.5, 0.5, 0.2842], ["In", 0.75, 0.75, 0.2842], ["P", 0.125, 0.375, 0.2369], ["P", 0.375, 0.125, 0.2369], ["P", 0.125, 0.875, 0.2369], ["P", 0.375, 0.625, 0.2369], ["P", 0.625, 0.375, 0.2369], ["P", 0.875, 0.125, 0.2369], ["P", 0.625, 0.875, 0.2369], ["P", 0.875, 0.625, 0.2369], ["In", 0.0, 0.25, 0.1895], ["In", 0.25, 0.0, 0.1895], ["In", 0.0, 0.75, 0.1895], ["In", 0.25, 0.5, 0.1895], ["In", 0.5, 0.25, 0.1895], ["In", 0.75, 0.0, 0.1895], ["In", 0.5, 0.75, 0.1895], ["In", 0.75, 0.5, 0.1895], ["P", 0.125, 0.125, 0.1421], ["P", 0.375, 0.375, 0.1421], ["P", 0.125, 0.625, 0.1421], ["P", 0.375, 0.875, 0.1421], ["P", 0.625, 0.125, 0.1421], ["P", 0.875, 0.375, 0.1421], ["P", 0.625, 0.625, 0.1421], ["P", 0.875, 0.875, 0.1421], ["In", 0.0088, 0.9978, 0.0927], ["In", 0.2523, 0.2456, 0.0932], ["In", 0.0086, 0.4937, 0.0958], ["In", 0.2587, 0.7436, 0.0947], ["In", 0.5099, 0.9868, 0.0954], ["In", 0.7624, 0.2394, 0.0938], ["In", 0.5075, 0.4928, 0.0943], ["In", 0.7577, 0.7426, 0.096], ["P", 0.1259, 0.3722, 0.0449], ["P", 0.3754, 0.1043, 0.0507], ["P", 0.1517, 0.8803, 0.0471], ["P", 0.379, 0.6107, 0.0453], ["P", 0.6461, 0.376, 0.0433], ["P", 0.8895, 0.1245, 0.0425], ["P", 0.6357, 0.857, 0.0461], ["P", 0.895, 0.6306, 0.0475], ["In", 0.0071, 0.2593, 0.9878], ["In", 0.2945, 0.9676, 0.9902], ["In", 0.0318, 0.7545, 0.0023], ["In", 0.2383, 0.5063, 0.9971], ["In", 0.5284, 0.2065, 0.0133], ["In", 0.7764, 0.9723, 0.0021], ["In", 0.5181, 0.72, 0.9995], ["In", 0.8121, 0.4764, 0.003], ["Tm", 0.2298, 0.7943, 0.591], ["O", 0.9686, 0.947, 0.8814], ["O", 0.8728, 0.2216, 0.6641], ["Tm", 0.2563, 0.3363, 0.7344], ["O", 0.1095, 0.4881, 0.6007], ["Tm", 0.9222, 0.3019, 0.8721], ["O", 0.7875, 0.3275, 0.7445], ["O", 0.3331, 0.4004, 0.5855], ["O", 0.0991, 0.3795, 0.5225], ["O", 0.8878, 0.0971, 0.7567], ["Tm", 0.9171, 0.0349, 0.8238], ["O", 0.7697, 0.6643, 0.7608], ["Tm", 0.7867, 0.682, 0.6932], ["Tm", 0.0269, 0.5997, 0.7289], ["Tm", 0.4992, 0.0159, 0.5739], ["O", 0.4795, 0.8907, 0.8808], ["Tm", 0.7261, 0.1804, 0.7837], ["O", 0.6217, 0.6533, 0.5944], ["Tm", 0.3277, 0.4758, 0.8716], ["O", 0.7322, 0.9551, 0.9352], ["Tm", 0.3204, 0.6809, 0.7197], ["O", 0.9636, 0.7645, 0.705], ["O", 0.8139, 0.1555, 0.8568], ["O", 0.4885, 0.2004, 0.5922], ["O", 0.8773, 0.6336, 0.5477], ["O", 0.6413, 0.3153, 0.6502], ["O", 0.6755, 0.3126, 0.9226], ["O", 0.4055, 0.6245, 0.7767], ["O", 0.0853, 0.1117, 0.5027], ["O", 0.9687, 0.4575, 0.7682], ["O", 0.6361, 0.0986, 0.9821], ["O", 0.3807, 0.9896, 0.8147], ["O", 0.1364, 0.9777, 0.7094], ["O", 0.842, 0.4257, 0.601], ["Tm", 0.7935, 0.3853, 0.6768], ["Tm", 0.5672, 0.2875, 0.8622], ["O", 0.3681, 0.447, 0.5012], ["O", 0.9284, 0.9982, 0.6756], ["O", 0.1359, 0.6375, 0.9657], ["O", 0.4516, 0.3305, 0.7368], ["O", 0.3294, 0.0209, 0.5978], ["O", 0.5535, 0.1708, 0.8061], ["O", 0.283, 0.8157, 0.7607], ["O", 0.6497, 0.5249, 0.7022], ["O", 0.9357, 0.4225, 0.9608], ["O", 0.1527, 0.1672, 0.9697], ["Tm", 0.5786, 0.6363, 0.8817], ["O", 0.423, 0.8468, 0.9701], ["O", 0.3776, 0.0691, 0.9397], ["O", 0.7286, 0.9833, 0.8114], ["Tm", 0.0585, 0.1391, 0.6645], ["Tm", 0.9811, 0.9284, 0.7389], ["O", 0.1894, 0.5476, 0.706], ["Tm", 0.2969, 0.2419, 0.9343], ["O", 0.3968, 0.6595, 0.8772], ["Tm", 0.3855, 0.779, 0.8156], ["O", 0.5813, 0.1082, 0.8893], ["Tm", 0.982, 0.7784, 0.5392], ["Tm", 0.3105, 0.9818, 0.8803], ["O", 0.4411, 0.3049, 0.9696], ["Tm", 0.952, 0.5763, 0.6121], ["O", 0.097, 0.3699, 0.8792], ["Tm", 0.1696, 0.0504, 0.56], ["Tm", 0.5189, 0.7485, 0.5422], ["O", 0.1977, 0.9072, 0.9359], ["O", 0.6396, 0.5836, 0.8199], ["O", 0.3256, 0.3422, 0.6677], ["Tm", 0.4726, 0.6987, 0.6366], ["Tm", 0.197, 0.2448, 0.8333], ["Tm", 0.0805, 0.4998, 0.8207], ["Tm", 0.7296, 0.5263, 0.5525], ["Tm", 0.5602, 1.0, 0.834], ["O", 0.8436, 0.7203, 0.6305], ["O", 0.8252, 0.1952, 0.5473], ["O", 0.6182, 0.6248, 0.5028], ["O", 0.513, 0.4573, 0.8868], ["Tm", 0.7905, 0.4821, 0.8002], ["O", 0.5245, 0.8549, 0.6045], ["Tm", 0.968, 0.3114, 0.5661], ["Tm", 0.2448, 0.9922, 0.7658], ["O", 0.0107, 0.229, 0.8176], ["O", 0.1292, 0.9435, 0.6177], ["O", 0.7091, 0.8699, 0.6801], ["Tm", 0.9801, 0.8525, 0.6399], ["Tm", 0.2252, 0.5026, 0.5425], ["O", 0.6927, 0.0454, 0.6064], ["O", 0.6345, 0.0893, 0.7263], ["Tm", 0.2473, 0.7255, 0.9118], ["O", 0.0942, 0.276, 0.7107], ["O", 0.1147, 0.6327, 0.5069], ["Tm", 0.7419, 0.7939, 0.8095], ["O", 0.2791, 0.1815, 0.7717], ["Tm", 0.5757, 0.6245, 0.7566], ["O", 0.9898, 0.7105, 0.8945], ["Tm", 0.4593, 0.1579, 0.7492], ["Tm", 0.0604, 0.7992, 0.834], ["Tm", 0.7838, 0.0106, 0.54], ["O", 0.1866, 0.1146, 0.8827], ["O", 0.5911, 0.6078, 0.9546], ["O", 0.3558, 0.2887, 0.87], ["O", 0.067, 0.7238, 0.5993], ["Tm", 0.961, 0.2734, 0.7531], ["O", 0.0888, 0.9697, 0.7982], ["Tm", 0.2525, 0.4866, 0.644], ["Tm", 0.5395, 0.9755, 0.9375], ["O", 0.091, 0.1925, 0.5975], ["Tm", 0.309, 0.2218, 0.6138], ["O", 0.3576, 0.6729, 0.571], ["O", 0.6268, 0.3618, 0.5423], ["O", 0.717, 0.3365, 0.8273], ["O", 0.6136, 0.0924, 0.5195], ["Tm", 0.5605, 0.4247, 0.9503], ["O", 0.4064, 0.9999, 0.7158], ["O", 0.4069, 0.5556, 0.668], ["O", 0.9191, 0.8693, 0.9753], ["O", 0.4425, 0.9055, 0.5201], ["O", 0.5086, 0.7389, 0.7035], ["O", 0.1761, 0.5883, 0.8739], ["O", 0.8863, 0.9023, 0.5823], ["Tm", 0.7436, 0.1423, 0.9208], ["O", 0.2943, 0.1968, 0.538], ["O", 0.6831, 0.8466, 0.5366], ["O", 0.3041, 0.7783, 0.6547], ["O", 0.2261, 0.4075, 0.8009], ["O", 0.8598, 0.4123, 0.5108], ["Tm", 0.8576, 0.8294, 0.911], ["O", 0.2818, 0.4434, 0.9378], ["O", 0.2357, 0.826, 0.856], ["O", 0.0764, 0.6619, 0.7905], ["Tm", 0.0684, 0.045, 0.9265], ["O", 0.9124, 0.4841, 0.8558], ["O", 0.9089, 0.8517, 0.7994], ["Tm", 0.0313, 0.5389, 0.9132], ["Tm", 0.7668, 0.0721, 0.6751], ["O", 0.9318, 0.1825, 0.9313], ["Tm", 0.7136, 0.8289, 0.6074], ["O", 0.9031, 0.539, 0.6805], ["O", 0.2404, 0.1393, 0.6659], ["Tm", 0.5091, 0.4081, 0.6811], ["Tm", 0.5631, 0.9049, 0.7217], ["O", 0.7205, 0.7566, 0.8754], ["O", 0.5638, 0.8218, 0.7859], ["Tm", 0.6693, 0.2344, 0.5912], ["Tm", 0.2785, 0.9685, 0.6648], ["O", 0.1606, 0.8647, 0.531], ["Tm", 0.4401, 0.3182, 0.5394], ["O", 0.8874, 0.8949, 0.4952]]}, "structure_after_r2scan": {"lattice_angstrom": [[11.81, 0.0, 0.0], [0.0, 11.81, 0.0], [0.0, 0.0, 31.161]], "sites_fractional": [["In", 0.9927, 0.0109, 0.4608], ["In", 0.2028, 0.2432, 0.4835], ["In", 0.003, 0.494, 0.4753], ["In", 0.2111, 0.7623, 0.4785], ["In", 0.5061, 0.0021, 0.4718], ["In", 0.7545, 0.2845, 0.4925], ["In", 0.4984, 0.5179, 0.4643], ["In", 0.7469, 0.7463, 0.4849], ["P", 0.1246, 0.3738, 0.4234], ["P", 0.3687, 0.1333, 0.4322], ["P", 0.1214, 0.8802, 0.4206], ["P", 0.3611, 0.651, 0.4287], ["P", 0.6266, 0.3731, 0.4298], ["P", 0.8539, 0.1462, 0.4288], ["P", 0.6323, 0.871, 0.4281], ["P", 0.8728, 0.6284, 0.4308], ["In", 0.9958, 0.2493, 0.3792], ["In", 0.2595, 0.0081, 0.3794], ["In", 0.9936, 0.745, 0.3789], ["In", 0.252, 0.5034, 0.3802], ["In", 0.4977, 0.2473, 0.3815], ["In", 0.7501, 0.0026, 0.3805], ["In", 0.5026, 0.7568, 0.3796], ["In", 0.7515, 0.5008, 0.3814], ["P", 0.125, 0.125, 0.3316], ["P", 0.375, 0.375, 0.3316], ["P", 0.125, 0.625, 0.3316], ["P", 0.375, 0.875, 0.3316], ["P", 0.625, 0.125, 0.3316], ["P", 0.875, 0.375, 0.3316], ["P", 0.625, 0.625, 0.3316], ["P", 0.875, 0.875, 0.3316], ["In", 0.0, 0.0, 0.2842], ["In", 0.25, 0.25, 0.2842], ["In", 0.0, 0.5, 0.2842], ["In", 0.25, 0.75, 0.2842], ["In", 0.5, 0.0, 0.2842], ["In", 0.75, 0.25, 0.2842], ["In", 0.5, 0.5, 0.2842], ["In", 0.75, 0.75, 0.2842], ["P", 0.125, 0.375, 0.2369], ["P", 0.375, 0.125, 0.2369], ["P", 0.125, 0.875, 0.2369], ["P", 0.375, 0.625, 0.2369], ["P", 0.625, 0.375, 0.2369], ["P", 0.875, 0.125, 0.2369], ["P", 0.625, 0.875, 0.2369], ["P", 0.875, 0.625, 0.2369], ["In", 0.0, 0.25, 0.1895], ["In", 0.25, 0.0, 0.1895], ["In", 0.0, 0.75, 0.1895], ["In", 0.25, 0.5, 0.1895], ["In", 0.5, 0.25, 0.1895], ["In", 0.75, 0.0, 0.1895], ["In", 0.5, 0.75, 0.1895], ["In", 0.75, 0.5, 0.1895], ["P", 0.125, 0.125, 0.1421], ["P", 0.375, 0.375, 0.1421], ["P", 0.125, 0.625, 0.1421], ["P", 0.375, 0.875, 0.1421], ["P", 0.625, 0.125, 0.1421], ["P", 0.875, 0.375, 0.1421], ["P", 0.625, 0.625, 0.1421], ["P", 0.875, 0.875, 0.1421], ["In", 0.007, 0.9962, 0.0944], ["In", 0.2543, 0.243, 0.0928], ["In", 0.0082, 0.4935, 0.0936], ["In", 0.2589, 0.7423, 0.096], ["In", 0.5097, 0.9872, 0.0947], ["In", 0.7556, 0.2426, 0.0949], ["In", 0.5078, 0.4917, 0.0951], ["In", 0.7605, 0.7387, 0.0953], ["P", 0.1226, 0.3626, 0.0429], ["P", 0.3726, 0.1, 0.0505], ["P", 0.144, 0.8737, 0.0498], ["P", 0.373, 0.6052, 0.0479], ["P", 0.6327, 0.3688, 0.0428], ["P", 0.8799, 0.1192, 0.0466], ["P", 0.6328, 0.8514, 0.0469], ["P", 0.8884, 0.6232, 0.0431], ["In", 0.9972, 0.2365, 0.992], ["In", 0.2805, 0.9601, 0.9933], ["In", 0.0322, 0.7506, 0.0007], ["In", 0.2397, 0.4959, 0.9976], ["In", 0.5112, 0.2095, 0.0066], ["In", 0.767, 0.9752, 0.0038], ["In", 0.5099, 0.7141, 0.002], ["In", 0.7984, 0.4591, 0.0034], ["Tm", 0.2174, 0.7901, 0.5936], ["O", 0.9521, 0.9215, 0.8829], ["O", 0.815, 0.2218, 0.6511], ["Tm", 0.239, 0.2934, 0.7291], ["O", 0.0875, 0.4715, 0.597], ["Tm", 0.9445, 0.2746, 0.8814], ["O", 0.775, 0.3061, 0.7474], ["O", 0.3285, 0.3993, 0.586], ["O", 0.1116, 0.3739, 0.5202], ["O", 0.8748, 0.0861, 0.7619], ["Tm", 0.8946, 0.0131, 0.8275], ["O", 0.7732, 0.6463, 0.7581], ["Tm", 0.7542, 0.6874, 0.6918], ["Tm", 0.9792, 0.6022, 0.7341], ["Tm", 0.4944, 0.0196, 0.575], ["O", 0.4665, 0.8663, 0.8863], ["Tm", 0.7063, 0.1648, 0.7873], ["O", 0.6083, 0.649, 0.5953], ["Tm", 0.3141, 0.4584, 0.8684], ["O", 0.7235, 0.9484, 0.9387], ["Tm", 0.2765, 0.6698, 0.7188], ["O", 0.9396, 0.768, 0.7049], ["O", 0.8096, 0.1558, 0.8582], ["O", 0.4857, 0.2007, 0.5957], ["O", 0.8478, 0.6511, 0.5403], ["O", 0.6181, 0.3475, 0.6447], ["O", 0.6215, 0.2933, 0.9293], ["O", 0.3864, 0.6162, 0.7696], ["O", 0.0916, 0.1092, 0.5017], ["O", 0.9457, 0.4435, 0.7702], ["O", 0.6227, 0.092, 0.9832], ["O", 0.3606, 0.9576, 0.8186], ["O", 0.1283, 0.9716, 0.7098], ["O", 0.8383, 0.4344, 0.5966], ["Tm", 0.7623, 0.3823, 0.6837], ["Tm", 0.5382, 0.2668, 0.865], ["O", 0.3707, 0.4392, 0.5009], ["O", 0.9224, 0.0048, 0.6766], ["O", 0.1232, 0.6205, 0.9668], ["O", 0.4287, 0.3003, 0.7312], ["O", 0.3238, 0.025, 0.6019], ["O", 0.5311, 0.1419, 0.8081], ["O", 0.244, 0.7951, 0.7642], ["O", 0.6226, 0.4939, 0.7115], ["O", 0.9185, 0.3987, 0.9612], ["O", 0.1361, 0.1296, 0.9754], ["Tm", 0.5609, 0.6329, 0.8813], ["O", 0.4129, 0.8413, 0.9755], ["O", 0.3631, 0.0547, 0.941], ["O", 0.7136, 0.9664, 0.8124], ["Tm", 0.0653, 0.1195, 0.6638], ["Tm", 0.9672, 0.9256, 0.7404], ["O", 0.1368, 0.5679, 0.6968], ["Tm", 0.2631, 0.2121, 0.9344], ["O", 0.3817, 0.6405, 0.8682], ["Tm", 0.3616, 0.7607, 0.8144], ["O", 0.5717, 0.0855, 0.8902], ["Tm", 0.9728, 0.7795, 0.5398], ["Tm", 0.2921, 0.9531, 0.8852], ["O", 0.389, 0.3027, 0.9733], ["Tm", 0.9407, 0.57, 0.6192], ["O", 0.1189, 0.3359, 0.8943], ["Tm", 0.1733, 0.0476, 0.5592], ["Tm", 0.5047, 0.7481, 0.5421], ["O", 0.186, 0.8794, 0.9409], ["O", 0.64, 0.584, 0.8206], ["O", 0.2914, 0.353, 0.6673], ["Tm", 0.4663, 0.6942, 0.639], ["Tm", 0.1988, 0.2186, 0.8344], ["Tm", 0.0677, 0.4746, 0.8202], ["Tm", 0.7156, 0.5284, 0.556], ["Tm", 0.5439, 0.9723, 0.8369], ["O", 0.8294, 0.7153, 0.63], ["O", 0.8244, 0.1935, 0.5473], ["O", 0.6057, 0.6205, 0.5042], ["O", 0.4983, 0.4493, 0.8821], ["Tm", 0.7727, 0.4563, 0.8036], ["O", 0.5106, 0.8502, 0.6041], ["Tm", 0.9776, 0.3254, 0.5654], ["Tm", 0.226, 0.9723, 0.7697], ["O", 0.0191, 0.2338, 0.8207], ["O", 0.122, 0.9455, 0.6204], ["O", 0.7098, 0.8774, 0.6784], ["Tm", 0.9653, 0.8511, 0.6413], ["Tm", 0.2323, 0.5014, 0.54], ["O", 0.6797, 0.0389, 0.605], ["O", 0.6226, 0.0774, 0.7267], ["Tm", 0.2467, 0.6894, 0.9144], ["O", 0.0664, 0.2542, 0.7096], ["O", 0.1115, 0.6298, 0.506], ["Tm", 0.7316, 0.7701, 0.8099], ["O", 0.2685, 0.1547, 0.7736], ["Tm", 0.5597, 0.611, 0.758], ["O", 0.9614, 0.6882, 0.8966], ["Tm", 0.4475, 0.1344, 0.7491], ["Tm", 0.0436, 0.7796, 0.8374], ["Tm", 0.7747, 0.0124, 0.5392], ["O", 0.1703, 0.0898, 0.8865], ["O", 0.5696, 0.6051, 0.9531], ["O", 0.3468, 0.2712, 0.8737], ["O", 0.0547, 0.7202, 0.6012], ["Tm", 0.9488, 0.2579, 0.7582], ["O", 0.0696, 0.9597, 0.8009], ["Tm", 0.2281, 0.4952, 0.6412], ["Tm", 0.5277, 0.9616, 0.9413], ["O", 0.1066, 0.19, 0.5996], ["Tm", 0.2998, 0.2236, 0.6156], ["O", 0.3385, 0.6635, 0.5716], ["O", 0.6316, 0.3583, 0.5419], ["O", 0.6728, 0.3225, 0.8243], ["O", 0.6038, 0.0876, 0.5193], ["Tm", 0.5039, 0.4293, 0.9488], ["O", 0.4017, 0.9696, 0.7195], ["O", 0.382, 0.5608, 0.672], ["O", 0.9295, 0.8785, 0.9737], ["O", 0.429, 0.9048, 0.5205], ["O", 0.556, 0.7231, 0.6991], ["O", 0.156, 0.5637, 0.876], ["O", 0.8744, 0.9003, 0.5834], ["Tm", 0.7243, 0.1388, 0.9226], ["O", 0.3016, 0.1895, 0.5378], ["O", 0.6696, 0.8451, 0.5366], ["O", 0.2995, 0.7772, 0.6577], ["O", 0.2183, 0.3841, 0.8024], ["O", 0.8769, 0.4064, 0.5097], ["Tm", 0.8381, 0.8137, 0.9155], ["O", 0.3192, 0.4994, 0.9386], ["O", 0.2173, 0.7991, 0.8602], ["O", 0.0579, 0.6393, 0.7944], ["Tm", 0.0456, 0.006, 0.9341], ["O", 0.9113, 0.4477, 0.8606], ["O", 0.8964, 0.8344, 0.7993], ["Tm", 0.0132, 0.5259, 0.9169], ["Tm", 0.7527, 0.0626, 0.6743], ["O", 0.9177, 0.156, 0.9375], ["Tm", 0.7035, 0.8286, 0.6058], ["O", 0.8691, 0.534, 0.6819], ["O", 0.2517, 0.1429, 0.676], ["Tm", 0.4812, 0.4056, 0.6812], ["Tm", 0.5656, 0.8937, 0.7245], ["O", 0.7025, 0.7538, 0.8767], ["O", 0.5508, 0.8036, 0.7869], ["Tm", 0.6821, 0.2382, 0.5968], ["Tm", 0.2793, 0.9647, 0.667], ["O", 0.1551, 0.8619, 0.5333], ["Tm", 0.4462, 0.3124, 0.542], ["O", 0.8862, 0.9007, 0.4971]]}, "definitions": "The barrier for holes is the channel's valence edge less the insulator's, and that for electrons is the insulator's conduction edge less the channel's. By our own rule, the glass's valence edge passes over one filled level for every 20 anions, which in oxides usually puts it 0.2 to 0.7 eV under the highest, and with nitrogen can put it further. Its conduction edge passes over up to as many empty levels that are spread over fewer than ten atoms.", "run_times": ["r²SCAN and HSE06 on the channel's crystal in our DFT code (8 atoms): 28 s on 16 vCPUs (AMD EPYC).", "melt, quench and vibrations of the glass with PET-MAD, 6 runs (100 atoms): 1,040 to 2,305 s each on 4 vCPUs (AMD EPYC, Intel Xeon).", "r²SCAN relaxation of the glass in our DFT code, 6 runs (100 atoms): 101 to 878 s each on 16 vCPUs (AMD EPYC, Intel Xeon).", "levels of the glass in our DFT code, once with HSE06 and twice with dielectric-dependent PBE0, 6 runs (100 atoms): 205 to 472 s each on 16 vCPUs (AMD EPYC, Intel Xeon).", "melt and quench of the insulator on the channel with PET-MAD, 10 runs (235 atoms): 949 to 1,345 s each on 16 vCPUs (AMD EPYC, Intel Xeon).", "r²SCAN relaxation of the stack in our DFT code, 10 runs (235 atoms): 316 to 780 s each on 16 vCPUs (AMD EPYC, Intel Xeon)."]}